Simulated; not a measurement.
{"formula": "CuCrSnTe4", "space_group": "Imma", "property": "magnetic moments under pressure", "method": {"name": "r²SCAN+rVV10, from cells of slightly less and more volume with the shape and atoms relaxed, at 0 K", "program": "dft", "known_error": "In our tests of r²SCAN on three strongly magnetic metals, the net moment's fall with pressure was within 12% of the measured one in two of them, but three times too small in YFe₂, and in 29 crystals whose d ln m/d ln V was 1 or more, another meta-GGA found no magnetic order in half, and typically differed by a factor of two in the rest."}, "notes": ["The values leave out spin–orbit coupling.", "The remaining notes are on the crystal's structure and ground state.", "r²SCAN+rVV10 can give a metal moments that are too large, or that the real one lacks, and can choose the wrong order."], "values": {"log_moment_slope_with_log_volume": 0.67, "hydrostatic_bulk_modulus_GPa": 58.5}, "structure": {"cell": {"a": 8.113, "b": 8.165, "c": 11.554}, "sites": [["Cu", "4e", 0, 0.25, 0.6303], ["Cr", "4c", 0.25, 0.25, 0.25], ["Sn", "4a", 0, 0, 0], ["Te", "8h", 0, 0.0185, 0.2528], ["Te", "8i", 0.2419, 0.25, 0.4874]], "relaxed_in": "r²SCAN+rVV10", "starting_structure": "a calculated one, made by putting other elements into a structure from the Materials Project or the Crystallography Open Database and relaxing it with the learned potential PET-OMat"}, "ground_state": {"method": "r²SCAN+rVV10", "program": "dft", "energy_above_hull_meV_per_atom": 25, "magnetic_order": "antiferromagnetic"}, "notes_on_the_results": {"notes": ["With 2% less and more volume (steps of 0.02 in ln V), and the shape and atoms relaxed, in the same magnetic order, the pressure changes by +1.23 and −1.11 GPa, which is a bulk modulus of 58.5 GPa. Each 1% of volume changes a by 0.36%, b by 0.33% and c by 0.31%.", "The integral of the spin density's size, which is 0.58 μB per atom, changes by −1.34% when squeezed and by +1.35% when stretched, so d ln m/d ln V is 0.67.", "The remaining notes are on the crystal's structure and ground state.", "Spin–orbit coupling takes the ground state's density of states at the Fermi level from 0.22 to 0.15 per eV per atom."]}, "run_times": {"this_property": ["r²SCAN+rVV10 relaxation in a fixed cell, 9 runs (28 atoms, 108 k-points, spin-polarised): from 54 s (3 steps) to 2.7 min (4 steps) on 16 vCPUs, summing to 13 min."]}}